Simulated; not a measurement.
{"formula": "NbNi9Al2", "space_group": "P4/mmm", "property": "Bader charges", "method": {"name": "r²SCAN, with Bader's analysis of the density", "program": "our DFT code", "known_error": "In our tests on over 100 crystals, our DFT code's and VASP's mean charges of an element differed by 0.01 e in the median, and by about 0.3 e at most, in perchlorates, where our DFT code's match a calculation with all the electrons."}, "notes": ["Sites are numbered by element in the order of the structure's list, and are given only where an element's atoms differ by 0.05 e or more.", "A Bader charge is not an oxidation state: in a salt it's usually smaller, and in an alloy it also counts how the atoms share the space.", "Our own script averages the atoms' charges, and gives any maximum of the density on a bond between two like atoms of a non-metal or metalloid to those atoms.", "Electrons between the atoms, as in an electride, count as an atom's unless the density has a maximum there."], "caution": "The crystal's structure or ground state is in some doubt; see the notes after the results.", "values": {"mean_charges_e": {"Nb": 1.28, "Ni": -0.59, "Al": 2.0}, "charges_of_unlike_sites_e": {"Ni1": -0.43, "Ni2": -0.74, "Ni3": -0.62, "Ni4": -0.53}, "mean_basin_volumes_Å3": {"Nb": 11.9, "Ni": 12.6, "Al": 5.2}}, "structure": {"cell": {"a": 3.581, "c": 10.574}, "sites": [["Nb", "1a", 0, 0, 0], ["Ni", "1c", 0.5, 0.5, 0], ["Ni", "2e", 0, 0.5, 0.5], ["Ni", "2h", 0.5, 0.5, 0.3367], ["Ni", "4i", 0, 0.5, 0.1718], ["Al", "2g", 0, 0, 0.3392]], "relaxed_in": "r²SCAN", "starting_structure": "a calculated one from the Materials Project"}, "ground_state": {"method": "r²SCAN", "program": "our DFT code", "energy_above_hull_meV_per_atom": 0, "magnetic_order": "ferromagnetic", "kind_of_order_is_decided_in_this_method": false}, "notes_on_the_results": {"notes": ["The remaining notes are on the crystal's structure and ground state.", "The magnetic order is undecided, since the lowest states are too close to rank with confidence. DFT often gives a metal weak moments that the real one lacks, so this one's may not be real."]}, "run_times": {"this_property": ["Our DFT code, r²SCAN single point with Bader charges (12 atoms, 784 k-points, spin-polarised): 36 s on 16 vCPUs (AMD EPYC)."]}}